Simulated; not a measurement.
{"formula": "La6AlTe2", "space_group": "P-62m", "property": "electric field gradients and quadrupole couplings", "method": {"name": "r²SCAN+rVV10", "program": "dft", "known_error": "In our tests on 74 crystals, none a known magnet or with a U, 83 quadrupole couplings lay typically 10% from the measured ones, but small ones can be far off, and in four salts with nearly degenerate d orbitals Fe's Mössbauer splittings were mostly 1.6 to 3 times too large."}, "notes": ["The gradients are for atoms at rest. Vzz is the tensor's principal value of largest size. A coupling is the size of eQVzz/h, for the isotope's tabulated quadrupole moment Q (Stone, IAEA, INDC(NDS)-0833, 2021). A site's number counts its element's sites in the structure's order.", "Spin–orbit coupling is left out, which can move the gradients at and beside Te. In our tests it moved some heavy elements' by next to nothing, and Bi's in Bi₂Se₃ by over half.", "The remaining notes are on the crystal's structure and ground state.", "r²SCAN+rVV10 can give a metal moments that are too large, or that the real one lacks, and can choose the wrong order."], "caution": "Some of these results are doubtful; see the notes after them.", "structure": {"cell": {"a": 8.693, "c": 4.423}, "sites": [["La", "3f", 0.4215, 0, 0], ["La", "3g", 0.7498, 0, 0.5], ["Al", "1a", 0, 0, 0], ["Te", "2d", "1/3", "2/3", 0.5]], "relaxed_in": "r²SCAN+rVV10", "starting_structure": "a calculated one from the Alexandria database"}, "values": {"sites": {"La1": {"Vzz_1e21_V_per_m2": 4.97, "asymmetry": 0.61, "isotope": "139La", "quadrupole_coupling_size_MHz": 24.8, "highest_NQR_line_MHz": 5.1}, "La2": {"Vzz_1e21_V_per_m2": 2.19, "asymmetry": 0.53, "isotope": "139La", "quadrupole_coupling_size_MHz": 10.9, "highest_NQR_line_MHz": 2.27}, "Al": {"Vzz_1e21_V_per_m2": -1.91, "asymmetry": 0.21, "Vzz_axis": "along c", "isotope": "27Al", "quadrupole_coupling_size_MHz": 6.77, "highest_NQR_line_MHz": 2.01}, "Te": {"Vzz_1e21_V_per_m2": 0.35, "asymmetry": 0.5}}}, "ground_state": {"method": "r²SCAN+rVV10", "program": "dft", "energy_above_hull_meV_per_atom": 35, "magnetic_order": "ferrimagnetic", "kind_of_order_is_decided_in_this_method": false}, "notes_on_the_results": {"notes": ["At La1, La2 and Te, a coarser mesh of k-points may change the gradient by up to a quarter, or by 0.04 × 10²¹ V/m² where it is small.", "The gradients are those of the magnetic state, whose order, uneven filling of the orbitals or slight distortion can give a site a gradient or an asymmetry that the structure's symmetry forbids. Where it makes a site's atoms differ, the largest is given. Vzz runs from −2.71 to +4.97 at La1 and from +1.02 to +2.19 at La2. An NQR line leaves out the hyperfine field of that order, which would split it.", "The remaining notes are on the crystal's structure and ground state.", "The magnetic order is undecided, since the lowest states are too close to rank with confidence.", "In its magnetic order, a distortion strains the crystal by up to 0.3% and shifts atoms by up to 0.05 Å, which is averaged out in the structure that is given."]}, "run_times": {"this_property": ["r²SCAN+rVV10 single point with electric field gradients, 2 runs (9 atoms, spin-polarised): 2.5 min (660 k-points) and 6.3 min (1,440 k-points) on 16 vCPUs (AMD EPYC).", "r²SCAN+rVV10 single point (9 atoms, 396 k-points, spin-polarised): 2.0 min on 16 vCPUs (AMD EPYC).", "Together these used 2.9 vCPU-hours."]}}